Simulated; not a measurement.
{"material": "monolayer MoS₂ on As(0001)", "family": "contacts to monolayer semiconductors", "design": {"channel": "MoS2", "contact": "As", "face": null}, "system": "monolayer MoS₂ on As(0001)", "channel": "MoS₂", "contact": "As", "contact_structure": "arsenic type", "contact_face": "(0001)", "method": "One unstrained sheet on a slab of the contact, relaxed in r²SCAN+rVV10 by our DFT code, with 0.1 eV of Gaussian smearing, from a structure that the learned potential PET-MAD had chosen and relaxed. The free sheet's HSE06 band edges, with spin–orbit shifts from r²SCAN in VASP, are placed by the electrostatic potential at the sheet's innermost atoms. The values are the cells' weighted mean.", "check_against_measurements": {"summary": "Against published spectra of 18 monolayers on clean conductors (such as those of Bruix et al.), hole barriers were 0.20 eV off (root mean square, and 0.64 at worst), and the change from one channel to another 0.13 eV off, while three monolayer transistors' electron barriers (Xing et al. and Liu et al.) were 0.16 to 0.63 eV under the calculated ones. The change from one contact to another is much less sure: in those spectra it was 0.23 eV off, no better than predicting no change (0.20), and in devices, mostly of thicker flakes that were calculated as one sheet, it was 0.34 eV off against 0.42, a gain that rests on one laboratory's series, with only 5 of 14 large calculated changes measured at half their size or more. One more measured contact gave no result, as its relaxation didn't settle. A later comparison, with one spectrum each of MoSSe, WSSe, PtTe₂, phosphorene, arsenene and PbI₂ (such as that of Sakano et al.), was worse: their hole barriers were 0.38 eV off (0.73 for phosphorene), and a change of channel 0.41 eV, against 0.73 for predicting none. Beyond those, only the dichalcogenides of Mo and W, PtSe₂, InSe and GaSe were compared. The other properties, the metallic compounds and most of the other contacts weren't.", "properties": {"electron barrier": {"bar": "missed, with an error of 0.23 eV in a change of contact in spectra, against 0.20 for predicting no change, though it met the bar in devices and, over all the spectra, for a change of channel", "least_change_taken_as_resolved": "0.45 eV"}, "hole barrier": {"bar": "missed, with an error of 0.23 eV in a change of contact in spectra, against 0.20 for predicting no change, though it met the bar in devices and, over all the spectra, for a change of channel", "least_change_taken_as_resolved": "0.45 eV"}}, "failed": {"a barrier's change between two contacts, against spectra": "an error in a change of 0.23 eV, against a bar of 0.40 and 0.20 for predicting no change, though it beat that against devices"}}, "limits": "This is an ideal, clean and static contact to an undoped sheet, unlike a metal that is evaporated straight onto one. The free sheet's edges are moved rigidly, which leaves out the contact's screening of the gap and the mixing of their states. Barriers read from transistors can be far lower. Only pure Fe, Co and Ni have spin, and no charge density wave is looked for. The sheet can shift one thin slab's work function by up to about 0.3 eV.", "definitions": "The electron barrier is the sheet's conduction edge less the Fermi level, and the hole barrier the Fermi level less its valence edge. The spacing is between the two facing planes of atoms. The work of separation parts the two without letting either relax.", "free_sheet": {"structure": "2H", "lattice_A": [3.172, 3.172], "ionisation_energy_eV": 6.305, "electron_affinity_eV": 4.228}, "values": {"electron_barrier_eV": 0.245, "hole_barrier_eV": 1.833, "work_function_of_slab_underside_eV": 4.258, "vacuum_level_change_on_adding_sheet_eV": 0.222, "rigid_work_of_separation_J_per_m2": 0.276, "spacing_between_outer_planes_A": 3.375}, "cells": [{"contact_thickness": "6 planes", "contact_strains": [-0.0255, -0.0255], "area_A2": 34.86, "weight": 0.5, "values": {"electron_barrier_eV": 0.239, "hole_barrier_eV": 1.839, "work_function_of_slab_underside_eV": 4.236, "vacuum_level_change_on_adding_sheet_eV": 0.238, "rigid_work_of_separation_J_per_m2": 0.276, "spacing_between_outer_planes_A": 3.373}, "largest_force_eV_per_A": 0.011, "structure_from_learned_potential": {"cell_A": [[6.345, 0.0, 0.0], [-3.172, 5.495, 0.0], [0.0, 0.0, 30.868]], "symbols": ["Mo", "S", "S", "Mo", "S", "S", "Mo", "S", "S", "Mo", "S", "S", "As", "As", "As", "As", "As", "As", "As", "As", "As", "As", "As", "As", "As", "As", "As", "As", "As", "As"], "positions_A": [[3.714, 0.938, 22.31], [3.717, 2.769, 23.867], [3.723, 2.776, 20.758], [2.13, 3.682, 22.31], [2.126, 5.514, 23.868], [2.12, 5.515, 20.758], [6.886, 0.93, 22.31], [6.889, 2.763, 23.867], [6.894, 2.756, 20.759], [5.306, 3.682, 22.31], [5.302, 5.513, 23.868], [5.304, 5.514, 20.754], [0.011, -0.006, 17.313], [3.174, 1.823, 17.315], [0.002, 3.664, 17.314], [1.063, 1.831, 15.975], [4.235, 3.659, 15.973], [1.064, 5.493, 15.975], [2.115, 3.663, 12.908], [-1.057, 5.495, 12.908], [5.287, 1.832, 12.908], [3.172, 5.495, 11.57], [3.172, 1.832, 11.57], [0.0, 3.663, 11.57], [1.057, 1.832, 8.341], [4.23, 3.663, 8.341], [1.057, 5.495, 8.341], [2.115, 3.663, 7.0], [-1.057, 5.495, 7.0], [5.287, 1.832, 7.0]]}, "structure_after_dft": {"cell_A": [[6.345, 0.0, 0.0], [-3.172, 5.495, 0.0], [0.0, 0.0, 30.868]], "symbols": ["Mo", "S", "S", "Mo", "S", "S", "Mo", "S", "S", "Mo", "S", "S", "As", "As", "As", "As", "As", "As", "As", "As", "As", "As", "As", "As", "As", "As", "As", "As", "As", "As"], "positions_A": [[3.716, 0.941, 21.922], [3.722, 2.772, 23.479], [3.725, 2.777, 20.368], [2.134, 3.684, 21.924], [2.129, 5.516, 23.479], [2.123, 5.516, 20.368], [6.89, 0.932, 21.922], [6.894, 2.764, 23.479], [6.897, 2.759, 20.368], [5.311, 3.685, 21.922], [5.306, 5.515, 23.478], [5.306, 5.515, 20.36], [0.007, -0.001, 16.993], [3.169, 1.826, 16.993], [-0.005, 3.668, 16.993], [1.056, 1.834, 15.666], [4.227, 3.66, 15.665], [1.06, 5.494, 15.667], [2.115, 3.663, 13.134], [-1.057, 5.495, 13.134], [5.287, 1.832, 13.134], [3.172, 5.495, 11.822], [3.172, 1.832, 11.822], [0.0, 3.663, 11.822], [1.057, 1.832, 9.192], [4.23, 3.663, 9.192], [1.057, 5.495, 9.192], [2.115, 3.663, 7.864], [-1.057, 5.495, 7.864], [5.287, 1.832, 7.864]]}}, {"contact_thickness": "8 planes", "contact_strains": [-0.0255, -0.0255], "area_A2": 34.86, "weight": 0.5, "values": {"electron_barrier_eV": 0.251, "hole_barrier_eV": 1.827, "work_function_of_slab_underside_eV": 4.28, "vacuum_level_change_on_adding_sheet_eV": 0.205, "rigid_work_of_separation_J_per_m2": 0.276, "spacing_between_outer_planes_A": 3.376}, "largest_force_eV_per_A": 0.032, "structure_from_learned_potential": {"cell_A": [[6.345, 0.0, 0.0], [-3.172, 5.495, 0.0], [0.0, 0.0, 35.303]], "symbols": ["Mo", "S", "S", "Mo", "S", "S", "Mo", "S", "S", "Mo", "S", "S", "As", "As", "As", "As", "As", "As", "As", "As", "As", "As", "As", "As", "As", "As", "As", "As", "As", "As", "As", "As", "As", "As", "As", "As"], "positions_A": [[1.582, 3.669, 26.745], [1.581, 5.5, 28.303], [1.579, 5.502, 25.189], [-0.002, 6.419, 26.744], [-0.004, 8.25, 28.302], [-0.001, 8.258, 25.195], [4.759, 3.668, 26.746], [4.757, 5.5, 28.303], [4.763, 5.5, 25.191], [3.169, 6.41, 26.745], [3.17, 8.244, 28.303], [3.171, 8.235, 25.195], [-0.016, -0.003, 21.77], [3.172, 1.814, 21.757], [0.0, 3.678, 21.754], [1.05, 1.829, 20.43], [4.221, 3.667, 20.429], [1.059, 5.496, 20.402], [2.115, 3.663, 17.344], [-1.057, 5.495, 17.344], [5.287, 1.832, 17.344], [3.172, 5.495, 16.007], [3.172, 1.832, 16.007], [0.0, 3.663, 16.007], [1.057, 1.832, 12.94], [4.23, 3.663, 12.94], [1.057, 5.495, 12.94], [2.115, 3.663, 11.604], [-1.057, 5.495, 11.604], [5.287, 1.832, 11.604], [3.172, 5.495, 8.342], [3.172, 1.832, 8.342], [0.0, 3.663, 8.342], [1.057, 1.832, 7.0], [4.23, 3.663, 7.0], [1.057, 5.495, 7.0]]}, "structure_after_dft": {"cell_A": [[6.345, 0.0, 0.0], [-3.172, 5.495, 0.0], [0.0, 0.0, 35.303]], "symbols": ["Mo", "S", "S", "Mo", "S", "S", "Mo", "S", "S", "Mo", "S", "S", "As", "As", "As", "As", "As", "As", "As", "As", "As", "As", "As", "As", "As", "As", "As", "As", "As", "As", "As", "As", "As", "As", "As", "As"], "positions_A": [[1.564, 3.673, 26.196], [1.563, 5.504, 27.751], [1.56, 5.504, 24.634], [-0.02, 6.424, 26.194], [-0.02, 8.254, 27.752], [-0.02, 8.261, 24.643], [4.74, 3.672, 26.196], [4.74, 5.504, 27.75], [4.744, 5.504, 24.636], [3.151, 6.413, 26.195], [3.152, 8.246, 27.752], [3.152, 8.24, 24.645], [-0.01, 0.001, 21.273], [3.184, 1.81, 21.26], [0.013, 3.683, 21.258], [1.059, 1.83, 19.944], [4.23, 3.665, 19.947], [1.069, 5.495, 19.908], [2.115, 3.663, 17.333], [-1.057, 5.495, 17.333], [5.287, 1.832, 17.333], [3.172, 5.495, 16.019], [3.172, 1.832, 16.019], [0.0, 3.663, 16.019], [1.057, 1.832, 13.416], [4.23, 3.663, 13.416], [1.057, 5.495, 13.416], [2.115, 3.663, 12.101], [-1.057, 5.495, 12.101], [5.287, 1.832, 12.101], [3.172, 5.495, 9.448], [3.172, 1.832, 9.448], [0.0, 3.663, 9.448], [1.057, 1.832, 8.118], [4.23, 3.663, 8.118], [1.057, 5.495, 8.118]]}}], "notes_on_the_results": {"notes": ["in the slab's own method the sheet's conduction edge lies at +0.08 eV from the Fermi level, so with 0.1 eV of smearing electrons enter that band and hold the Fermi level there; the electron barrier uses HSE06's edge with its spin–orbit shift, which lies at +0.17 eV from that one"]}, "run_times": ["starting structure from the learned potential PET-MAD, 2 runs (30 to 36 atoms): 33 to 35 s each on 16 vCPUs (AMD EPYC).", "r²SCAN+rVV10 relaxation in our DFT code, 2 runs (30 to 36 atoms): 209 to 301 s each on 16 vCPUs (AMD EPYC).", "r²SCAN+rVV10 single point in our DFT code, 2 runs (30 to 36 atoms): 71 to 111 s each on 16 vCPUs (AMD EPYC).", "r²SCAN+rVV10 single points on the whole and its two parts in our DFT code (30 atoms): 207 s on 16 vCPUs (Intel Xeon).", "r²SCAN+rVV10 single points on the whole and its two parts in our DFT code (36 atoms): 110 s on 16 vCPUs (Intel Xeon)."]}